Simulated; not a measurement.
{"step": "BHN(CH3)2* → N(CH3)2* + BH*", "face": "Mo(111)", "about": "Part of a network of reactions for the thermal atomic layer deposition of Mo on itself. The slab was cut from the crystal at rev-vdW-DF2's lattice (a = 3.149 Å), and is 9.7 Å thick, with its lowest 50% of atoms held. In rev-vdW-DF2 its surface energy is 8% above that of the lowest face that was tried, (110). In rev-vdW-DF2's tests of this slab with Cl, CO and an adatom, a finer k-mesh than the energies' moved an energy of adsorption by up to 0.03 eV (1.5%), a wider cell (where the site was the same) by 0.010 eV (0.6%), and more held layers by 0.06 eV (3.7%), where the percentages are of those energies' mean size.", "method": "Plane-wave PAW DFT in our DFT code. rev-vdW-DF2 made the structures and vibrations, from starts that learned potentials proposed, and r²SCAN+rVV10, optB88-vdW and RPBE are single points on those structures. optB88-vdW is close kin to rev-vdW-DF2, so their agreement shows little, and RPBE has no dispersion, so it binds large fragments too weakly. A star marks what is adsorbed. Each fragment is alone in its cell on a clean face, where a film that grows is crowded and rough. Energies are electronic, with no zero-point energy unless they say so. The slab is Mo84, with its lowest 42 atoms held, in a cell of 1.20 nm² by 27.5 Å, with a dipole correction. Its k-mesh is 2×2 shifted for structures and 3×3 shifted for energies, which are extrapolated from a Gaussian smearing of 0.2 eV. Each energy had a search for lower electronic states. rev-vdW-DF2's also tested for a magnet, and the other methods have spin only where it found one. Wavenumbers are with the slab held still, so by the reduced mass the stretch of a bond to one of its atoms is too low, by up to about half where that atom is much the lighter. Reactants and products are each at their lowest found, and apart, from runs that aren't among those timed here. Atoms count as bonded within 1.22 times the sum of their covalent radii plus 0.1 Å, and hollows of different stacking aren't told apart.", "search": "The learned potential PET-MAD began 18 scans and 40 guesses with the bonds half made, and refined the lowest, which it also tried at 24 other places. Another learned potential climbed from 32 copies of the lowest tops. DFT tried 2 of the lowest paths, and a lower one may exist. Moves between sites and conformers are taken to be faster than the step. One calculator jumped between all these structures, which is the likely cause of any warning on its trajectory's energy.", "known_errors": ["Against 15 barriers of small molecules on Ru, Rh, Ir and NiAl, derived from measurements (three are those of functionals that match molecular beams, one of them RPBE), the mean absolute error was 0.41 eV (46% of the mean size) in rev-vdW-DF2, 0.50 (55%) in r²SCAN+rVV10, 0.35 (39%) in optB88-vdW and 0.16 (18%) in RPBE. On average rev-vdW-DF2 put the 7 from the gas 0.56 eV (77%) too low, the 5 splittings on the surface 0.29 eV (31%) too low and the 3 recombinations 0.28 eV (22%) too high. In rev-vdW-DF2, 29 differences between them of over 0.2 eV (0.87 on average) were 58% off, and 86% had the right sign. So rev-vdW-DF2 missed our pass mark (0.2 eV and 25%, with differences under 50% off and 85% right in sign). RPBE met it. Trends between faces are barely tested. No measured case had a halogen, a precursor or a large ligand, or was on Mo or a silicide.", "A random 162 steps were searched again on PET-MAD alone, about three times as hard and from another seed. In rev-vdW-DF2 its top was over 0.1 eV lower (about 14% of a typical barrier) in 24, and that much higher in 11. Only 10 of the lower ones were converged saddles that lead to the products, and those were at most 0.5 eV lower.", "As a test of the program alone, VASP made r²SCAN+rVV10 single points on the same structures for 1099 steps of smaller fragments without spin. Its barriers differed from our DFT code's by a mean 0.004 eV (0.6% of their mean size), and by at most 0.03."], "outcome": "The top is a saddle that was converged on DFT's forces, with a negative curvature along its mode. DFT relaxations from its two sides gave the structures before and after it. Those could stop at 0.05 eV/Å, so either may be a shelf and no true minimum.", "top_above_the_reactants_eV": {"rev-vdW-DF2": 0.71, "r²SCAN+rVV10": 0.76, "optB88-vdW": 0.69, "RPBE": 0.61, "range": "0.15 eV, 22% of their mean size (0.07 eV without RPBE)"}, "reaction_energy_eV": {"rev-vdW-DF2": 0.09, "r²SCAN+rVV10": -0.01, "optB88-vdW": 0.06, "RPBE": 0.13, "range": "0.14 eV, of values near zero (0.10 eV without RPBE)", "signs": "too near zero to tell"}, "rates": {"about": "By transition-state theory, at kT/h over the highest in free energy of the top and the two sides, with no tunnelling, diffusion or count of equivalent paths. Where two fragments meet, a constant is per site, and is to be multiplied by both coverages. The adsorbate's atoms vibrate harmonically on a rigid slab, with imaginary modes and those under 50 cm⁻¹ raised to that, which understates the entropy of what is loosely bound.", "°C": [200, 300, 400], "forward": {"rev-vdW-DF2_zero_point_change_to_the_top_eV": -0.06, "rev-vdW-DF2_prefactor_over_the_top_at_300_°C_per_s": "1.0e+13", "log10_rate_constant_per_s": {"rev-vdW-DF2": [6.0, 7.3, 8.2], "r²SCAN+rVV10": [5.5, 6.9, 7.8], "optB88-vdW": [6.2, 7.4, 8.3], "RPBE": [7.1, 8.2, 8.9], "range": [1.6, 1.3, 1.1], "range_without_RPBE": [0.7, 0.5, 0.5]}}, "backward": {"rev-vdW-DF2_zero_point_change_to_the_top_eV": 0.05, "rev-vdW-DF2_prefactor_over_the_top_at_300_°C_per_s": "1.0e+12", "log10_rate_constant_per_s": {"rev-vdW-DF2": [4.9, 6.1, 6.9], "r²SCAN+rVV10": [3.4, 4.8, 5.9], "optB88-vdW": [4.7, 5.9, 6.8], "RPBE": [6.4, 7.3, 8.0], "range": [3.0, 2.5, 2.1], "range_without_RPBE": [1.5, 1.3, 1.0]}}}, "in_rev-vdW-DF2": {"apart": {"BHN(CH3)2*": "B to 4 Mo; H to 1 Mo; N to 1 Mo", "BH*": "B to 5 Mo", "N(CH3)2*": "N to 2 Mo"}, "along_the_path": {"before": {"eV_against_the_top_on_the_structures_mesh": -0.69, "parting_B1–N3_Å": 1.54, "bonded": "B to 4 Mo; H to 1 Mo; N to 1 Mo"}, "top": {"eV_against_the_top_on_the_structures_mesh": 0.0, "parting_B1–N3_Å": 2.22, "bonded": "B to 4 Mo; H to 1 Mo; N to 1 Mo"}, "after": {"eV_against_the_top_on_the_structures_mesh": -0.35, "parting_B1–N3_Å": 3.61, "bonded": "B to 4 Mo; H to 1 Mo; N to 1 Mo"}}, "at_the_top": {"bonds_to_the_slab_Å": {"B1–Mo(s)": [2.24, 2.24, 2.32, 2.32], "H2–Mo(s)": [2.03], "N3–Mo(s)": [2.03]}, "own_bonds_Å": {"B1–H2": 1.27, "N3–C4": 1.45, "N3–C8": 1.46}, "bader_charge_e": -0.94, "bader_charges_e": {"B1": 0.01, "N3": -1.06, "C4": 0.34, "C8": 0.3}, "work_function_eV": {"clean": 4.27, "with_it": 3.82}, "d_band_centre_of_the_bonded_atoms_when_clean_eV": -0.17, "largest_move_of_a_slab_atom_Å": 0.2, "wavenumbers_cm-1": "193i 67 88 146 167 228 250 267 295 426 481 510 516 900 1020 1037 1053 1095 1136 1214 1371 1394 1398 1409 1423 1441 2031 2856 2866 2919 2925 2929 2952", "structure_Å": "B1 0.00 0.00 0.60; H2 -0.80 -0.23 1.56; N3 1.56 0.61 2.05; C4 0.93 1.67 2.81; H5 0.03 1.31 3.35; H6 1.64 2.07 3.56; H7 0.65 2.50 2.14; C8 1.90 -0.54 2.87; H9 2.46 -1.29 2.28; H10 0.99 -1.04 3.26; H11 2.53 -0.23 3.72; Mo(s) -0.14 0.75 -1.51; Mo(s) 0.73 -1.76 -0.73; Mo(s) -1.83 -1.18 0.09; Mo(s) 2.27 0.29 0.17"}}, "run_times": ["a search for a fragment's poses with the learned potential PET-MAD (95 atoms): 520 s on 16 vCPUs (Intel Xeon).", "a search for a step's saddles with the learned potential PET-MAD (95 atoms): 459 s on 16 vCPUs (Intel Xeon).", "rev-vdW-DF2 search for a saddle and its ends in our DFT code, with the learned potential PET-MAD choosing the steps, 2 runs (95 atoms): 828 to 1,189 s each on 16 vCPUs (AMD EPYC, Intel Xeon).", "rev-vdW-DF2 relaxation of a slab in our DFT code (84 atoms): 71 s on 16 vCPUs (Intel Xeon).", "rev-vdW-DF2 single point on a slab in our DFT code, with a search for lower electronic states, 3 runs (84 to 95 atoms): 73 to 1,096 s each on 16 vCPUs (AMD EPYC, Intel Xeon).", "r²SCAN+rVV10 single point on a slab in our DFT code, with a search for lower electronic states, 2 runs (84 to 95 atoms): 220 to 541 s each on 16 vCPUs (AMD EPYC, Intel Xeon).", "optB88-vdW single point on a slab in our DFT code, with a search for lower electronic states, 2 runs (84 to 95 atoms): 70 to 180 s each on 16 vCPUs (AMD EPYC, Intel Xeon).", "RPBE single point on a slab in our DFT code, with a search for lower electronic states, 2 runs (84 to 95 atoms): 75 to 80 s each on 16 vCPUs (AMD EPYC).", "searches for saddles and their ends with a learned potential, and not DFT (95 atoms): 24 s on one shared H100.", "rev-vdW-DF2 force constants of an adsorbate by finite differences in our DFT code, 2 runs (95 atoms): 1,484 to 1,581 s each on 16 vCPUs (AMD EPYC, Intel Xeon)."]}